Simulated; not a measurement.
{"formula": "CaAl2Te4", "space_group": "P4/nbm", "property": "point defect", "of": {"defect": "F on Te's site"}, "method": {"name": "r²SCAN+rVV10 supercell at one k-point, searched from several starting structures in PBEsol, corrected for its size, and set against HSE06's band edges", "program": "VASP 6.6.1, with our DFT code for the band edges and the permittivity, and pydefect 0.10.1 for the correction"}, "notes": ["Charges from +1 to −1 were calculated, in a supercell of 56 atoms whose images lie 13.2 Å apart. There, at one mean-value k-point, away from Γ, VASP relaxed twelve defect structures with PBEsol, and then, with r²SCAN+rVV10, the best at each charge that the defect held. A relaxation stops, often at its first step in the second functional, once it is predicted to gain under 4 meV more in the first or 8 meV in the second, and that gain is counted. One that runs out of steps may have up to 50 meV left. The size correction (after Kumagai and Oba) uses a static permittivity of 12.2 to 12.9 by axis.", "F₂ is taken as no richer than at 1000 K and 1 bar, and all else is at 0 K.", "The remaining notes are on the crystal's structure and ground state.", "The gap in r²SCAN+rVV10 is typically 20 to 30% too narrow, by our tests.", "With spin–orbit coupling a gap in r²SCAN+rVV10 is usually too narrow, so it needn't be nearer the real one than the gap without."], "caution": "Some of these results are doubtful; see the notes after them.", "structure": {"origin_choice": 2, "cell": {"a": 8.08, "c": 6.703}, "sites": [["Ca", "2a", 0.25, 0.25, 0], ["Al", "2c", 0.75, 0.25, 0], ["Al", "2d", 0.75, 0.25, 0.5], ["Te", "8m", 0.0725, 0.9275, 0.2474]], "relaxed_in": "r²SCAN+rVV10", "starting_structure": "a calculated one, made by putting other elements into a structure from the Materials Project or the Crystallography Open Database and relaxing it with the learned potential PET-OMat"}, "values": {"host_band_gap_eV": 1.98, "stable_charges": [1, 0, -1], "transition_levels": [{"charges": "+1/0", "above_valence_band_eV": 1.64, "below_conduction_band_eV": 0.34}, {"charges": "0/-1", "above_valence_band_eV": 1.78, "below_conduction_band_eV": 0.2}], "formation_energy_with_fermi_level_at_valence_band_top_eV": {"+1": 0.53, "0": 2.17, "-1": 3.95}, "formation_energy_with_fermi_level_in_mid_gap_eV": 1.52, "growth_for_these_energies": {"favours_the_defect": "most", "chemical_potentials_from_elements_at_0_K_eV": {"F": -5.14, "Te": -0.74}, "in_equilibrium_with": ["the phases into which the crystal would decompose, in its place", "solid Al₂Te₃ from the Materials Project", "solid AlF₃ from the Materials Project", "solid Al₇Te₁₀ from the Materials Project"]}, "unpaired_electrons": {"+1": 0, "0": 1, "-1": 0}, "capture_of_a_carrier": {"charge_before": 0, "captures": "hole", "zero_phonon_line_eV": 1.64, "relaxation_energy_eV": 0.98, "mean_phonon_energy_meV": 18, "huang_rhys_factor": 55.7, "classical_barrier_to_nonradiative_capture_eV": 0.11, "emission_peak_if_radiative_eV": 0.66, "emission_width_at_300_K_eV": 0.54}}, "ground_state": {"method": "r²SCAN+rVV10", "program": "our DFT code", "energy_above_hull_meV_per_atom": 7, "magnetic_order": "none"}, "notes_on_the_results": {"notes": ["Aligned by the mean electrostatic potential, HSE06's valence-band top lies 0.25 eV below r²SCAN+rVV10's, and its conduction-band bottom 0.05 eV above r²SCAN+rVV10's, whose gap is 1.68 eV with the supercell's settings. These values leave out spin–orbit coupling, which narrows the ground state's gap by 0.12 eV. Unless it is said below, a deep level stays put while those edges move, so its depth changes by that edge's shift.", "At a charge of +1, it has 1 Al at 1.74 Å and 1 Ca at 2.40 Å, where Te had 2 Al at 2.63 Å and 2 Ca at 3.41 Å (of which 1 Ca is now 4.15 Å away and 1 Al is now 4.29 Å away), and lies 1.2 Å off the site, and one Al atom has moved 1.3 Å away from the defect's site. At a charge of 0, with one unpaired electron and 46% of the atoms' spin on one Al, it has 1 Al at 1.76 Å and 1 Ca at 2.35 Å, where Te had 2 Al at 2.63 Å and 2 Ca at 3.41 Å (of which 1 Ca is now 4.10 Å away and 1 Al is now 3.22 Å away), and lies 1.3 Å off the site. At a charge of −1, it has 1 Al at 1.76 Å and 1 Ca at 2.31 Å, where Te had 2 Al at 2.63 Å and 2 Ca at 3.41 Å (of which 1 Ca is now 4.08 Å away and 1 Al is now 3.02 Å away), and lies 1.4 Å off the site, and one Al atom has moved 0.7 Å towards the defect's site.", "These energies put the crystal 7 meV per atom above its competing phases of other formulas, which is within the functional's error, so it is taken as level with them, which narrows the chemical potentials' range or fixes them.", "At a charge of 0 the defect can capture a hole from the valence-band top, which frees 1.64 eV. The atoms then move, by 8.5 amu^½ Å in mass-weighted distance, and give 0.98 eV to phonons, so the emission peaks at 0.66 eV. Of that relaxation, 0.09 eV is the correction for the cell's size, mostly for the ions' polarisation beyond it. The motion and its forces are only those within the cell. By the forces that set off that motion, the phonons' mean energy is 18 meV, and so the Huang–Rhys factor is 56. That makes the band 0.31 eV wide at half its height in the cold, and 0.54 eV at 300 K. The two states' parabolas cross 0.11 eV up, which is the classical barrier to capture without light. Any error in HSE06's gap passes into these energies. Stiff modes rule the phonons' mean energy, so the Huang–Rhys factor is a lower bound. In our tests in GaN, this method's emission peaks were 0.15 to 0.9 eV too low.", "The charge 0 is stable by only 0.07 eV, which is within this method's error, so it may not be stable at all. Only the nearest neighbours are listed, so longer bonds may be left out."], "on_the_method": {"known_error": "Twenty donors' levels were 0.15 eV from measured ones on average, but the seven deeper than 0.1 eV were 0.4 off and the worst 1.4; formation energies were 0.5 eV off for Schottky and Frenkel pairs, nearly all in halides, and a like calculation of neutral oxygen vacancies was 0.8 eV off."}}, "run_times": {"this_property": ["Our DFT code, r²SCAN single point, 2 runs (14 atoms): 10 s (24 k-points) and 15 s (96 k-points) on 4 vCPUs (AMD EPYC).", "Our DFT code, r²SCAN single point with band energies (14 atoms, 24 k-points, bands at 53 k-points): 12 s on 16 vCPUs (AMD EPYC).", "Our DFT code, r²SCAN single point with band energies (14 atoms, 24 k-points, bands at 28 k-points): 20 s on 4 vCPUs (AMD EPYC).", "Our DFT code, HSE06 single point with band energies (14 atoms, 36 k-points, bands at 1 k-point): 53 s on 16 vCPUs (AMD EPYC).", "Our DFT code, r²SCAN single point with band energies (14 atoms, 54 k-points, bands at 4 k-points): 14 s on 4 vCPUs (Intel Xeon).", "Our DFT code, r²SCAN DFPT Γ-point phonons, permittivity and Born charges with their ground state (14 atoms, 36 k-points, further k-points of its own for the field's response): 1.8 min on 16 vCPUs (Intel Xeon).", "pydefect, finite-size charge corrections, 18 runs: 2 to 4 s each on 4 vCPUs, summing to 43 s.", "Its runs, timed or not, include those on the perfect crystal, and any on an element, but not those behind its hull of competing phases."]}}